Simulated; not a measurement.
{"series": "Wet etching by water, with 2 further water molecules: M(OH)₃–OM(OH)₃", "what_changes": "the element M", "about": "These values are gathered from the members' own records, and the series may have further members that aren't given here. A pair of members is compared in the methods that have both. The methods disagree on it if two put it in opposite orders, each by more than any stated margin, and it's otherwise too close to tell if one is within that margin. Signs are counted likewise. A percentage is null where the mean size is within the margin. Agreement between methods doesn't show that they're right.", "quantities": [{"quantity": "the free-energy barrier at 25 °C, in kJ/mol, as the largest rise from the separate reactants, their complex or an intermediate", "methods_and_checks": ["Each cluster is a free molecule, whose name gives the bond that breaks after a dash, or as atoms 1 and 2 of its SMILES, and one step's rate isn't a film's etch rate. The functionals' values are def2-TZVPD single points by PySCF 2.15.1, in SMD water unless another continuum is named, on B3LYP-D4's structures, which a learned potential proposed, and with B3LYP-D4's vibrations. Any CCSD(T) is Psi4 1.11's DLPNO, with MP2's correction to the basis limit and ωB97M-V's solvation. The separate reactants are the cluster alone, and the etchant with its waters, each at 1 mol/L but for water, which is pure. Every method's barrier is along the path whose top is the lowest found by ωB97M-V, though it may start from a minimum beside that path, and every method's highest free energy is on that same path, which needn't be the lowest by the other methods. These calculations missed their check against measurements. ωB97M-V's barriers are 13 kJ/mol (17%) off on average for molecules in water, and order 49 of 53 clearly different pairs rightly, but its differences are about as far off as the measured ones are large. Against films' etch rates it's 27 kJ/mol (30%) off for Si, Ge and their compounds, and 44 (54%) too low for metals' oxides. It orders only 24 of 35 clear pairs of films rightly, and wrongly makes nitride faster than silica in dilute HF, and Ge slower than Si in H₂O₂.", {"for": ["Sn(OH)₃–OSn(OH)₃", "Ti(OH)₃–OTi(OH)₃", "Zr(OH)₃–OZr(OH)₃", "Hf(OH)₃–OHf(OH)₃"], "about": "A metal starts with at most four neighbours here, fewer than it has in many solids, and so may react far more easily than its film. Its levels include its uptake of water, which is taken to be fast, so they aren't like for like with a nonmetal's. It can take up only the case's own few waters, which it shares with any second metal, so it may still have too few."}], "members": [{"member": "Si(OH)₃–OSi(OH)₃", "note": "Associative.", "ωB97M-V": 88.5, "PBE0-D3(BJ)": 90.4, "r²SCAN-D4": 82.5, "LC-ωPBE-D3(BJ)": 89.4, "ωB97M-V in C-PCM": 94.2}, {"member": "Ge(OH)₃–OGe(OH)₃", "note": "Associative.", "ωB97M-V": 59.5, "PBE0-D3(BJ)": 54.5, "r²SCAN-D4": 44.4, "LC-ωPBE-D3(BJ)": 63.3, "ωB97M-V in C-PCM": 67.0}, {"member": "Sn(OH)₃–OSn(OH)₃", "note": "Hydrolysis. Its record lists a doubt.", "ωB97M-V": 42.6, "PBE0-D3(BJ)": 37.6, "r²SCAN-D4": 41.0, "LC-ωPBE-D3(BJ)": 40.8, "ωB97M-V in C-PCM": 48.0}, {"member": "Ti(OH)₃–OTi(OH)₃", "note": "Hydrolysis.", "ωB97M-V": 40.9, "PBE0-D3(BJ)": 52.0, "r²SCAN-D4": 35.3, "LC-ωPBE-D3(BJ)": 49.4, "ωB97M-V in C-PCM": 39.0}, {"member": "Zr(OH)₃–OZr(OH)₃", "note": "Hydrolysis. Its record lists a doubt.", "ωB97M-V": 50.7, "PBE0-D3(BJ)": 42.4, "r²SCAN-D4": 44.8, "LC-ωPBE-D3(BJ)": 48.5, "ωB97M-V in C-PCM": 75.1}, {"member": "Hf(OH)₃–OHf(OH)₃", "note": "Hydrolysis.", "ωB97M-V": 53.3, "PBE0-D3(BJ)": 44.7, "r²SCAN-D4": 46.2, "LC-ωPBE-D3(BJ)": 51.6, "ωB97M-V in C-PCM": 73.2}], "agreement": {"margin": 4.0, "all methods": {"on_each_member's_sign": {"agree": 6, "disagree": 0}, "on_each_pair's_order": {"agree": 6, "disagree": 5, "too_close_to_tell": 4}}, "PBE0-D3(BJ) against ωB97M-V": {"on_each_member's_sign": {"agree": 6, "disagree": 0}, "on_each_pair's_order": {"agree": 10, "disagree": 2, "too_close_to_tell": 3}, "mean_difference": -2.32, "mean_absolute_difference_as_percent_of_the_mean_size": 11.9, "mean_absolute_difference_in_changes_between_members_as_percent_of_their_mean_size": 44.3}, "r²SCAN-D4 against ωB97M-V": {"on_each_member's_sign": {"agree": 6, "disagree": 0}, "on_each_pair's_order": {"agree": 9, "disagree": 0, "too_close_to_tell": 6}, "mean_difference": -6.88, "mean_absolute_difference_as_percent_of_the_mean_size": 12.3, "mean_absolute_difference_in_changes_between_members_as_percent_of_their_mean_size": 24.8}, "LC-ωPBE-D3(BJ) against ωB97M-V": {"on_each_member's_sign": {"agree": 6, "disagree": 0}, "on_each_pair's_order": {"agree": 11, "disagree": 0, "too_close_to_tell": 4}, "mean_difference": 1.25, "mean_absolute_difference_as_percent_of_the_mean_size": 5.6, "mean_absolute_difference_in_changes_between_members_as_percent_of_their_mean_size": 25.0}, "ωB97M-V in C-PCM against ωB97M-V": {"on_each_member's_sign": {"agree": 6, "disagree": 0}, "on_each_pair's_order": {"agree": 11, "disagree": 2, "too_close_to_tell": 2}, "mean_difference": 10.2, "mean_absolute_difference_as_percent_of_the_mean_size": 19.3, "mean_absolute_difference_in_changes_between_members_as_percent_of_their_mean_size": 60.7}}}, {"quantity": "the path's highest free energy above the separate reactants at 25 °C, in kJ/mol", "methods_and_checks": ["Each cluster is a free molecule, whose name gives the bond that breaks after a dash, or as atoms 1 and 2 of its SMILES, and one step's rate isn't a film's etch rate. The functionals' values are def2-TZVPD single points by PySCF 2.15.1, in SMD water unless another continuum is named, on B3LYP-D4's structures, which a learned potential proposed, and with B3LYP-D4's vibrations. Any CCSD(T) is Psi4 1.11's DLPNO, with MP2's correction to the basis limit and ωB97M-V's solvation. The separate reactants are the cluster alone, and the etchant with its waters, each at 1 mol/L but for water, which is pure. Every method's barrier is along the path whose top is the lowest found by ωB97M-V, though it may start from a minimum beside that path, and every method's highest free energy is on that same path, which needn't be the lowest by the other methods. These calculations missed their check against measurements. ωB97M-V's barriers are 13 kJ/mol (17%) off on average for molecules in water, and order 49 of 53 clearly different pairs rightly, but its differences are about as far off as the measured ones are large. Against films' etch rates it's 27 kJ/mol (30%) off for Si, Ge and their compounds, and 44 (54%) too low for metals' oxides. It orders only 24 of 35 clear pairs of films rightly, and wrongly makes nitride faster than silica in dilute HF, and Ge slower than Si in H₂O₂.", {"for": ["Sn(OH)₃–OSn(OH)₃", "Ti(OH)₃–OTi(OH)₃", "Zr(OH)₃–OZr(OH)₃", "Hf(OH)₃–OHf(OH)₃"], "about": "A metal starts with at most four neighbours here, fewer than it has in many solids, and so may react far more easily than its film. Its levels include its uptake of water, which is taken to be fast, so they aren't like for like with a nonmetal's. It can take up only the case's own few waters, which it shares with any second metal, so it may still have too few."}], "members": [{"member": "Si(OH)₃–OSi(OH)₃", "ωB97M-V": 88.5, "PBE0-D3(BJ)": 84.6, "r²SCAN-D4": 74.7, "LC-ωPBE-D3(BJ)": 89.4, "ωB97M-V in C-PCM": 93.6}, {"member": "Ge(OH)₃–OGe(OH)₃", "ωB97M-V": 59.5, "PBE0-D3(BJ)": 54.5, "r²SCAN-D4": 41.0, "LC-ωPBE-D3(BJ)": 63.3, "ωB97M-V in C-PCM": 67.0}, {"member": "Sn(OH)₃–OSn(OH)₃", "ωB97M-V": -30.9, "PBE0-D3(BJ)": -22.3, "r²SCAN-D4": -43.7, "LC-ωPBE-D3(BJ)": -27.7, "ωB97M-V in C-PCM": -33.6}, {"member": "Ti(OH)₃–OTi(OH)₃", "ωB97M-V": 40.9, "PBE0-D3(BJ)": 52.0, "r²SCAN-D4": 33.8, "LC-ωPBE-D3(BJ)": 49.4, "ωB97M-V in C-PCM": 32.2}, {"member": "Zr(OH)₃–OZr(OH)₃", "ωB97M-V": -13.4, "PBE0-D3(BJ)": -1.0, "r²SCAN-D4": -16.2, "LC-ωPBE-D3(BJ)": -11.9, "ωB97M-V in C-PCM": -28.9}, {"member": "Hf(OH)₃–OHf(OH)₃", "ωB97M-V": -29.9, "PBE0-D3(BJ)": -17.1, "r²SCAN-D4": -33.1, "LC-ωPBE-D3(BJ)": -27.6, "ωB97M-V in C-PCM": -50.4}], "agreement": {"margin": 4.0, "all methods": {"on_each_member's_sign": {"agree": 5, "disagree": 0, "too_close_to_tell": 1}, "on_each_pair's_order": {"agree": 13, "disagree": 1, "too_close_to_tell": 1}}, "PBE0-D3(BJ) against ωB97M-V": {"on_each_member's_sign": {"agree": 5, "disagree": 0, "too_close_to_tell": 1}, "on_each_pair's_order": {"agree": 13, "disagree": 0, "too_close_to_tell": 2}, "mean_difference": 6.0, "mean_absolute_difference_as_percent_of_the_mean_size": 20.4, "mean_absolute_difference_in_changes_between_members_as_percent_of_their_mean_size": 15.3}, "r²SCAN-D4 against ωB97M-V": {"on_each_member's_sign": {"agree": 6, "disagree": 0}, "on_each_pair's_order": {"agree": 14, "disagree": 0, "too_close_to_tell": 1}, "mean_difference": -9.7, "mean_absolute_difference_as_percent_of_the_mean_size": 22.1, "mean_absolute_difference_in_changes_between_members_as_percent_of_their_mean_size": 12.6}, "LC-ωPBE-D3(BJ) against ωB97M-V": {"on_each_member's_sign": {"agree": 6, "disagree": 0}, "on_each_pair's_order": {"agree": 14, "disagree": 0, "too_close_to_tell": 1}, "mean_difference": 3.37, "mean_absolute_difference_as_percent_of_the_mean_size": 7.7, "mean_absolute_difference_in_changes_between_members_as_percent_of_their_mean_size": 5.0}, "ωB97M-V in C-PCM against ωB97M-V": {"on_each_member's_sign": {"agree": 6, "disagree": 0}, "on_each_pair's_order": {"agree": 14, "disagree": 0, "too_close_to_tell": 1}, "mean_difference": -5.8, "mean_absolute_difference_as_percent_of_the_mean_size": 22.8, "mean_absolute_difference_in_changes_between_members_as_percent_of_their_mean_size": 22.6}}}, {"quantity": "the free energy of the whole reaction with the neutral reagent, between separate molecules with no explicit water at 25 °C, in kJ/mol", "methods_and_checks": ["Each cluster is a free molecule, whose name gives the bond that breaks after a dash, or as atoms 1 and 2 of its SMILES, and one step's rate isn't a film's etch rate. The functionals' values are def2-TZVPD single points by PySCF 2.15.1, in SMD water unless another continuum is named, on B3LYP-D4's structures, which a learned potential proposed, and with B3LYP-D4's vibrations. Any CCSD(T) is Psi4 1.11's DLPNO, with MP2's correction to the basis limit and ωB97M-V's solvation. The separate reactants are the cluster alone, and the etchant with its waters, each at 1 mol/L but for water, which is pure.", "Against eight measured equilibria, ωB97M-V's net reactions are 28 kJ/mol (109%) too favourable for the four in which HF replaces a borate's OH, and 6 (47%) off on average for the rest."], "members": [{"member": "Si(OH)₃–OSi(OH)₃", "ωB97M-V": 0.0, "PBE0-D3(BJ)": 0.2, "r²SCAN-D4": -0.7, "LC-ωPBE-D3(BJ)": 1.8, "CCSD(T)": 1.7, "ωB97M-V in C-PCM": 1.0}, {"member": "Ge(OH)₃–OGe(OH)₃", "ωB97M-V": -7.4, "PBE0-D3(BJ)": -7.2, "r²SCAN-D4": -7.9, "LC-ωPBE-D3(BJ)": -6.9, "CCSD(T)": -6.5, "ωB97M-V in C-PCM": -3.5}, {"member": "Sn(OH)₃–OSn(OH)₃", "ωB97M-V": -12.3, "PBE0-D3(BJ)": -11.3, "r²SCAN-D4": -11.2, "LC-ωPBE-D3(BJ)": -11.4, "CCSD(T)": -8.0, "ωB97M-V in C-PCM": -9.2}, {"member": "Ti(OH)₃–OTi(OH)₃", "ωB97M-V": 10.6, "PBE0-D3(BJ)": 14.3, "r²SCAN-D4": 14.1, "LC-ωPBE-D3(BJ)": 12.0, "CCSD(T)": 25.3, "ωB97M-V in C-PCM": 9.7}, {"member": "Zr(OH)₃–OZr(OH)₃", "ωB97M-V": 3.5, "PBE0-D3(BJ)": 7.0, "r²SCAN-D4": 6.9, "LC-ωPBE-D3(BJ)": 4.0, "CCSD(T)": 14.0, "ωB97M-V in C-PCM": -0.5}, {"member": "Hf(OH)₃–OHf(OH)₃", "ωB97M-V": 4.7, "PBE0-D3(BJ)": 6.4, "r²SCAN-D4": 6.4, "LC-ωPBE-D3(BJ)": 4.1, "CCSD(T)": 12.6, "ωB97M-V in C-PCM": 1.8}], "agreement": {"margin": 4.0, "all methods": {"on_each_member's_sign": {"agree": 2, "disagree": 0, "too_close_to_tell": 4}, "on_each_pair's_order": {"agree": 10, "disagree": 0, "too_close_to_tell": 5}}, "PBE0-D3(BJ) against ωB97M-V": {"on_each_member's_sign": {"agree": 4, "disagree": 0, "too_close_to_tell": 2}, "on_each_pair's_order": {"agree": 13, "disagree": 0, "too_close_to_tell": 2}, "mean_difference": 1.72, "mean_absolute_difference_as_percent_of_the_mean_size": 26.8, "mean_absolute_difference_in_changes_between_members_as_percent_of_their_mean_size": 18.2}, "r²SCAN-D4 against ωB97M-V": {"on_each_member's_sign": {"agree": 4, "disagree": 0, "too_close_to_tell": 2}, "on_each_pair's_order": {"agree": 12, "disagree": 0, "too_close_to_tell": 3}, "mean_difference": 1.42, "mean_absolute_difference_as_percent_of_the_mean_size": 28.3, "mean_absolute_difference_in_changes_between_members_as_percent_of_their_mean_size": 21.6}, "LC-ωPBE-D3(BJ) against ωB97M-V": {"on_each_member's_sign": {"agree": 4, "disagree": 0, "too_close_to_tell": 2}, "on_each_pair's_order": {"agree": 12, "disagree": 0, "too_close_to_tell": 3}, "mean_difference": 0.75, "mean_absolute_difference_as_percent_of_the_mean_size": 14.8, "mean_absolute_difference_in_changes_between_members_as_percent_of_their_mean_size": 9.8}, "CCSD(T) against ωB97M-V": {"on_each_member's_sign": {"agree": 4, "disagree": 0, "too_close_to_tell": 2}, "on_each_pair's_order": {"agree": 12, "disagree": 0, "too_close_to_tell": 3}, "mean_difference": 6.67, "mean_absolute_difference_as_percent_of_the_mean_size": 103.9, "mean_absolute_difference_in_changes_between_members_as_percent_of_their_mean_size": 64.2}, "ωB97M-V in C-PCM against ωB97M-V": {"on_each_member's_sign": {"agree": 2, "disagree": 0, "too_close_to_tell": 4}, "on_each_pair's_order": {"agree": 11, "disagree": 0, "too_close_to_tell": 4}, "mean_difference": 0.0333, "mean_absolute_difference_as_percent_of_the_mean_size": 41.0, "mean_absolute_difference_in_changes_between_members_as_percent_of_their_mean_size": 38.5}}}]}